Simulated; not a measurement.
{"molecule": "PdCl2", "what": "The cross section and rate for the ionisation of palladium dichloride by electrons, with its polarisability, in the gas", "formula": "Cl2Pd", "about": "Each species is calculated as one molecule in vacuum, in its lowest form found. Molecules are chosen to fill series, and some have never been made.", "series": ["The ions of MCl2, in the gas", "The ions of PdX2, in the gas"], "method": {"structure": "The lowest form found of the neutral, a triplet, from starts that the learned potential OrbMol-v2 proposed. It was relaxed in ωB97X-D3(BJ), in PySCF.", "cross_section": "The binary-encounter-Bethe (BEB) model of Kim and Rudd (Phys. Rev. A 50, 3954), a formula with no fitted constant, on the binding and kinetic energies of Hartree–Fock orbitals from PySCF 2.15.1. Those are in def2-TZVP. The level with the largest share (68%) of the orbital that ωB97X-D3(BJ)'s ion lacks is moved to ωB97M-V's vertical ionisation energy, as is any that lies above that, and the others keep Hartree–Fock's energies, which are often too deep. The rates depend strongly on those levels, so they're rougher than the peak. It's the total over all the ions that a collision gives, but leaves out excitation followed by autoionisation. Orbitals of like energies are listed together. Atoms beyond Ne have that basis uncontracted, and SBKJC core potentials, after Huo and Kim (Chem. Phys. Lett. 319, 576). Ionisation from those cores is left out.", "on_G₀W₀'s_levels": "The same sum, on ωB97X-D3(BJ)'s orbitals in that basis, with their binding energies from PySCF's G₀W₀ (density-fitted, by analytic continuation), and with no level moved. Each estimates a band of the photoelectron spectrum, without spin–orbit coupling, though beyond about 20 eV a real band often breaks up into satellites. Levels that DFT puts deeper than 40 eV only keep DFT's energies, and are marked so. A level's make-up is Löwdin's, in the free atoms' orbitals. Each spin has levels of its own, which only roughly stand for the ion's multiplets.", "dipole_and_polarisability": "ωB97M-V without its VV10 term, in PySCF, with all electrons in x2c-TZVPPall and diffuse functions. The polarisability is the electronic part alone, from the dipole in small static fields."}, "checks_against_measurements": ["On 1 measured peak cross section of a transition metal's compound, BEB on Hartree–Fock's levels is off by 0.30 Å² (2.0%), but that is too few to judge. BEB on G₀W₀'s levels is off by 9.7%.", "The rates, and the cross sections away from the peak, aren't checked.", "On 23 measured first photoelectron bands of transition metals' compounds (mostly closed shells), G₀W₀ is off by a mean of 0.25 eV (2.6%) and at most 0.7 eV, which passes the limit of 5% that was set beforehand. Their deeper levels aren't checked.", "On 16 measured polarisabilities (of hydrides, halides, three metallocenes and OsO4), ωB97M-V is off by a mean of 0.31 Å³ (3.6%), which passes the limit of 6% that was set beforehand, as do its trends. It had no case like this one, so this counts as unchecked."], "vertical_ionisation_energy_eV": {"ωB97M-V": 10.62, "PBE0-D3(BJ)": 10.38, "r²SCAN-D4": 10.05, "B2GP-PLYP-D3(BJ)": 10.65, "CCSD(T)": 10.6}, "Hartree–Fock_orbitals_[binding_eV,kinetic_eV,electrons]": [[11.8, 33.3, 1, "moved to the ionisation energy"], [11.9, 31.2, 1], [12.0, 21.6, 1], [12.2, 29.8, 1], [12.7, 22.2, 2], [12.9, 22.4, 1], [12.9, 25.7, 2], [12.9, 34.4, 1], [13.2, 25.5, 1], [14.3, 45.7, 1], [16.2, 87.1, 1], [17.2, 68.7, 1], [17.7, 78.8, 1], [17.9, 87.4, 2], [18.8, 81.8, 1], [19.7, 73.0, 1], [19.7, 84.9, 1], [28.9, 15.5, 3], [29.5, 16.8, 1], [71.4, 70.9, 2], [72.3, 71.5, 1], [75.5, 70.8, 2], [77.3, 71.5, 1], [111.7, 45.0, 1], [115.3, 44.9, 1]], "BEB_cross_section_Å²": {"12 eV": 0.0812, "15 eV": 1.29, "20 eV": 3.66, "30 eV": 6.96, "50 eV": 9.7, "70 eV": 10.3, "100 eV": 10.1, "200 eV": 8.13, "500 eV": 4.86, "1000 eV": 2.98}, "its_peak": {"eV": 75, "Å²": 10.3}, "BEB_rate_coefficient_for_Maxwellian_electrons_m³_per_s": {"kT = 2 eV": {"value": 1.6e-16, "with_the_methods'_highest_and_lowest_ionisation_energies": [1.6e-16, 1.8e-16]}, "kT = 3 eV": {"value": 1.7e-15, "with_the_methods'_highest_and_lowest_ionisation_energies": [1.7e-15, 1.8e-15]}, "kT = 5 eV": {"value": 1.2e-14, "with_the_methods'_highest_and_lowest_ionisation_energies": [1.2e-14, 1.3e-14]}, "kT = 10 eV": {"value": 6.9e-14, "with_the_methods'_highest_and_lowest_ionisation_energies": [6.9e-14, 7e-14]}}, "on_G₀W₀'s_levels": {"G₀W₀_levels_[binding_eV,kinetic_eV,electrons,make-up]": [[10.5, 46.7, 1, "75% Cl 3p, 25% Pd 4d"], [10.9, 43.8, 1, "79% Cl 3p, 20% Pd 4d"], [11.1, 22.0, 1, "98% Cl 3p"], [11.2, 41.8, 1, "82% Cl 3p"], [11.3, 46.2, 1, "50% Cl 3p, 33% Pd 4d"], [12.0, 22.6, 2, "99% Cl 3p"], [12.0, 83.0, 2, "98% Pd 4d"], [12.2, 26.1, 1, "98% Cl 3p"], [12.3, 22.9, 1, "99% Cl 3p"], [12.5, 40.9, 1, "56% Cl 3p, 44% Pd 4d"], [12.6, 26.0, 1, "98% Cl 3p"], [13.0, 84.8, 2, "100% Pd 4d"], [13.7, 62.3, 1, "75% Pd 4d, 25% Cl 3p"], [14.3, 66.1, 1, "79% Pd 4d, 21% Cl 3p"], [14.5, 38.4, 1, "62% Cl 3p, 30% Pd 4d"], [14.6, 69.4, 1, "82% Pd 4d"], [15.6, 55.8, 1, "56% Pd 4d, 37% Cl 3p"], [24.6, 15.8, 3, "94% Cl 3s"], [25.1, 16.1, 1, "86% Cl 3s"], [62.8, 71.1, 4, "100% Pd 4p", "DFT's"], [64.4, 71.2, 2, "100% Pd 4p", "DFT's"], [98.7, 45.5, 2, "99% Pd 4s", "DFT's"]], "BEB_cross_section_Å²": {"12 eV": 0.241, "15 eV": 1.98, "20 eV": 4.98, "30 eV": 8.8, "50 eV": 11.8, "70 eV": 12.4, "100 eV": 12.1, "200 eV": 9.68, "500 eV": 5.76, "1000 eV": 3.51}, "its_peak": {"eV": 74, "Å²": 12.4}, "BEB_rate_coefficient_for_Maxwellian_electrons_m³_per_s": {"kT = 2 eV": 2.6e-16, "kT = 3 eV": 2.5e-15, "kT = 5 eV": 1.7e-14, "kT = 10 eV": 8.9e-14}, "agreement": "Its first level, at 10.53 eV, is within 1% of ωB97M-V's vertical ionisation energy without its spin–orbit shift. Its peak is 20% above that on Hartree–Fock's levels, and its rate at kT = 3 eV is 48% above theirs."}, "in_ωB97M-V": {"dipole_moment_D": 0.0, "mean_polarisability_Å³": 11.7}, "atoms_in_ωB97X-D3(BJ)_Å": "Pd 0.000 0.000 0.000; Cl 2.065 -0.187 0.758; Cl -2.065 0.188 -0.758", "run_times": ["ωB97X-D3(BJ) relaxations of a neutral species, with its vibrations, and its single points in four functionals and with spin–orbit coupling, and its ions at that structure, its Hartree–Fock orbitals and its dipole in small fields, in PySCF (3 atoms): 638 s on 4 vCPUs (AMD EPYC).", "ωB97X-D3(BJ) single points of a neutral and its cation, with the neutral's Hartree–Fock orbitals and G0W0 levels, in PySCF (3 atoms): 46 s on 4 vCPUs (AMD EPYC)."]}